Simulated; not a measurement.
{"formula": "BaGeTeO6", "space_group": "P-6c2", "property": "Seebeck coefficient against doping and temperature", "of": {"carriers": "electrons"}, "method": {"name": "Boltzmann equation at a constant relaxation time, on r²SCAN's bands with spin–orbit coupling", "program": "The DFT code and BoltzTraP2 26.3.1", "known_error": "In our only tests with gaps over 1 eV in r²SCAN, on three oxides and TiCoSb, whose gaps reach 2.2 eV, it fell short of all 14 measured coefficients, typically by a third. Our checks add no k-points between the lines that a note describes, so a value can occasionally be off by several times what they show, above all where many bands cross near an edge, as in a supercell."}, "notes": ["Each mass is that of one parabolic band with as many electrons and the same conductivity or Seebeck coefficient.", "The values without an axis are for grains of all orientations side by side.", "While one sign of carrier conducts, the coefficient depends on how the relaxation time changes with energy, and not on its length. The second set of values has scattering in proportion to the density of states, which in doped crystals missed measurements by more, nearly always falling short, and sometimes had the wrong sign.", "The highest power factor is sought among the dopings of 10¹⁷ to 10²¹ per cm³ that give the coefficient the carriers' own sign, and leave the Fermi level within 0.5 eV of the gap.", "Doping only moves the Fermi level in the static crystal's bands, which is crude at 10²¹ per cm³. Phonon drag and polarons are left out, and whether the crystal can be so doped or so heated isn't calculated.", "The remaining notes are on the crystal's structure and ground state.", "The gap in r²SCAN is typically 20 to 30% too narrow, by our tests."], "structure": {"cell": {"a": 5.109, "c": 11.669}, "sites": [["Ba", "2b", 0, 0, 0.25], ["Ge", "2c", "1/3", "2/3", 0], ["Te", "2e", "2/3", "1/3", 0], ["O", "12l", 0.0039, 0.3885, 0.093]], "relaxed_in": "r²SCAN", "starting_structure": "a calculated one from the Open Quantum Materials Database"}, "values": {"net_doping_per_cm3": [1e+18, 1e+19, 1e+20, 1e+21], "seebeck_coefficient_microvolt_per_K": {"300 K": [-408, -217, -72, null], "600 K": [-499, -304, -130, null], "900 K": [-554, -357, -173, null]}, "seebeck_coefficient_with_scattering_by_density_of_states_microvolt_per_K": {"300 K": [-360, -173, -43, null], "600 K": [-448, -253, -86, null], "900 K": [-498, -302, -120, null]}, "seebeck_coefficient_by_axis_microvolt_per_K": {"a": {"300 K": [-408, -217, -72, null], "600 K": [-500, -305, -131, null], "900 K": [-556, -359, -175, null]}, "c": {"300 K": [-406, -216, null, null], "600 K": [-497, -301, null, null], "900 K": [-548, -351, -165, null]}}, "conductivity_over_relaxation_time_1e18_per_ohm_m_s": {"300 K": [0.054, 0.53, 4.9, null], "600 K": [0.051, 0.5, 4.7, null], "900 K": [0.048, 0.47, 4.5, null]}, "conductivity_over_relaxation_time_by_axis_1e18_per_ohm_m_s": {"a": {"300 K": [0.06, 0.59, 5.5, null], "600 K": [0.057, 0.56, 5.3, null], "900 K": [0.053, 0.53, 5.1, null]}, "c": {"300 K": [0.042, 0.41, 3.7, null], "600 K": [0.039, 0.38, 3.6, null], "900 K": [0.036, 0.35, 3.3, null]}}, "fermi_level_above_the_conduction_band_bottom_eV": {"300 K": [-0.06, 0.01, 0.14, null], "600 K": [-0.17, -0.05, 0.12, null], "900 K": [-0.31, -0.12, 0.09, null]}, "conductivity_mass_in_electron_masses": {"300 K": [0.52, 0.53, 0.57, null], "600 K": [0.56, 0.56, 0.59, null], "900 K": [0.59, 0.6, 0.63, null]}, "seebeck_mass_in_electron_masses": {"300 K": [0.51, 0.51, 0.53, null], "600 K": [0.52, 0.53, 0.54, null], "900 K": [0.53, 0.53, 0.54, null]}, "highest_power_factor_over_relaxation_time_1e10_W_per_m_K2_s": {"300 K": 2.9, "600 K": 8.0, "900 K": 14}, "doping_at_that_power_factor_per_cm3": {"300 K": 3e+19, "600 K": 9e+19, "900 K": 2e+20}, "seebeck_coefficient_at_that_power_factor_microvolt_per_K": {"300 K": -134, "600 K": -137, "900 K": -144}, "gap_of_these_bands_eV": 3.87}, "ground_state": {"method": "r²SCAN", "program": "dft", "energy_above_hull_meV_per_atom": 0, "magnetic_order": "none"}, "notes_on_the_results": {"notes": ["The bands have a gap of 3.87 eV, against a gap of 3.86 eV without spin–orbit coupling.", "Within 0.3 eV of their bottom, the conduction bands have minima at Γ (one valley).", "The sums count the calculated bands' states within 1.2 eV of the band edges, with BoltzTraP2's limit on the Fermi function's argument (fd._FD_XMAX) set to 60. For the second set, our script finds the mean squared velocity at each energy in bins of 0.005 meV, on up to eight randomly shifted k-meshes.", "BoltzTraP2 interpolated the bands from 126 k-points that symmetry leaves distinct, and misses further points near the edges by about 3 meV. The crystal's lattice planes lie up to 11.7 Å apart, so each k-point near a band edge was put on a line of 16 across the zone, at right angles to those planes. As a check, the sums were repeated with lines of half as many, and with a Fourier series that is smoother from one line to the next, each time with other random shifts. That changes the given tables of Seebeck coefficients and conductivities by 5% or less, with a coefficient's size taken as at least 86 μV/K and at most 500. Any that it changes by over 5%, or doesn't give, is null, as is an axis's coefficient wherever its conductivity is. So is any mass or power factor that rests on one, or itself changes by over 10%, or whose best doping isn't settled.", "A Seebeck coefficient is also null where the Fermi level would lie over 0.5 eV beyond the gap, which wasn't calculated."]}, "run_times": {"this_property": ["r²SCAN+SOC single point with band energies, 3 runs (18 atoms, 50 k-points): from 36 s (bands at 30 k-points) to 1.8 min (bands at 81 k-points) on 16 vCPUs, summing to 3.3 min.", "BoltzTraP2, band interpolation and Boltzmann transport, 3 runs (18 atoms, 40 bands): from 50 s (70 irreducible k-points) to 64 s (126 irreducible k-points) on 4 vCPUs (Intel Xeon), summing to 2.9 min.", "BoltzTraP2, band interpolation and search for valleys (18 atoms, 40 bands, 51 irreducible k-points): 2 s on 4 vCPUs (AMD EPYC).", "Together these used 64 vCPU-minutes."]}}